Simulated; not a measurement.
{"formula": "NbNi12Ga3", "space_group": "P4/mmm", "property": "magnetocrystalline anisotropy and orbital moments", "method": {"name": "r²SCAN with spin–orbit coupling, in the projected form, by second variation, summed by tetrahedra, without the spins' canting", "program": "dft", "known_error": "On 20 ferromagnetic metals in our tests, given their measured structures and orders, it had the measured easy direction for 16 and the anisotropy constant within a factor of two for 10, but another order can reverse its sign. r²SCAN has no unique form for spins that can tilt. On 60 random magnets with small cells, in the DFT code but with smearing, older PAW data and coarser k-meshes, the spin–orbit part in its multicollinear form, which we trust less, differed from the projected form's by a median of 21%, and had the other sign for 6."}, "notes": ["These values belong to the calculated collinear order, which may well not be the real one, and another order would have others.", "The anisotropy is for 0 K, and includes the dipolar energy. We haven't tested the orbital moments against measurements.", "An element's sites are numbered as they come in the structure."], "caution": "The crystal's structure or ground state is in some doubt; see the notes after the results.", "values": {"anisotropy_constant_MJ_per_m3": 0.13, "anisotropy_energy_meV_per_magnetic_atom": 0.03, "easy_axis": "c", "direction_is_clear_of_the_k_point_error": true, "spin_magnetisation_T": 0.12, "orbital_moments_μB": {"spins along c": {"Ni1": 0.001, "Ni2": 0.024, "Ni3": 0.01, "Ni4": 0.003, "Ni5": 0.021}, "spins along a": {"Ni1": 0.002, "Ni2": 0.029, "Ni3": 0.014, "Ni4": 0.001, "Ni5": 0.019}}}, "structure": {"cell": {"a": 3.576, "c": 14.137}, "sites": [["Nb", "1a", 0, 0, 0], ["Ni", "1c", 0.5, 0.5, 0], ["Ni", "1d", 0.5, 0.5, 0.5], ["Ni", "2h", 0.5, 0.5, 0.2529], ["Ni", "4i", 0, 0.5, 0.1287], ["Ni", "4i", 0, 0.5, 0.3768], ["Ga", "1b", 0, 0, 0.5], ["Ga", "2g", 0, 0, 0.2551]], "relaxed_in": "r²SCAN", "starting_structure": "a calculated one from the Materials Project"}, "ground_state": {"method": "r²SCAN", "program": "dft", "energy_above_hull_meV_per_atom": 0, "magnetic_order": "ferromagnetic", "kind_of_order_is_decided_in_this_method": false}, "notes_on_the_results": {"notes": ["Spin–orbit coupling is added to the collinear state by second variation. In r²SCAN the spin moments within atomic spheres are Ni2 0.44, Ni3 0.18, Ni4 0.04, Ni5 0.33 μB.", "The easy axis is c. Spins at right angles to it, along a, cost 0.0296 meV per magnetic atom more, so K = 0.131 MJ/m³, to within about 0.029 from the k-points and how they are summed.", "In meV per magnetic atom, the energy along a less that along c is made of +0.0174 from spin–orbit coupling in second variation with smearing, +0.0131 from removing the smearing and −0.0008 from the dipolar fields between the atoms (without a sample's shape). Half the change in each element's spin–orbit energy is Nb +0.0013, Ni +0.0164, Ga −0.0004. That splits what two elements cause together equally between them, and would add up to the first part if second order were exact. The shares leave out what removing the smearing adds, so they are at best a rough guide to which element causes the anisotropy.", "Orbital moments are means over a site's atoms, projected on orthogonalised (Löwdin) atomic orbitals, in second variation, and positive where parallel to the atom's spin.", "The anisotropy field 2|K|/M would be 2.78 T and the hardness 3.43, but no field, magnetic hardness or energy product is given as a value where μ₀M is under 0.2 T.", "The dipolar part is summed over the spin density of the run without spin–orbit coupling. It leaves out each atom's field on itself, taking an atom to be all the points that lie nearest to it.", "In its projected form, r²SCAN sees the spin density only along the direction that is being tested, so a tilt of the spins away from that direction has no exchange field. Symmetry lets the spins cant when they lie along some of these directions. The projected form leaves out the energy of that canting, which can exceed the whole anisotropy, and reverse its sign.", "The finest k-mesh has 2,904 points. The directions' energies are summed on it by tetrahedra, which have no smearing but converge more slowly with the k-mesh. The density, the spin and orbital moments and the elements' shares have a Gaussian smearing of 0.1 eV. The PAW data and the cutoff, of 528 eV, are the defaults of the DFT code.", "The remaining notes are on the crystal's structure and ground state.", "The magnetic order is undecided, since the lowest states are too close to rank with confidence. DFT often gives a metal weak moments that the real one lacks, so this one's may not be real."]}, "run_times": {"this_property": ["r²SCAN single point (16 atoms, 363 k-points, spin-polarised): 44 s on 8 vCPUs (Intel Xeon).", "NumPy and SciPy, dipolar sum over the spin density: 9 s on 8 vCPUs (Intel Xeon).", "r²SCAN single point with force-theorem magnetic anisotropy, continued from the converged state (16 atoms, 363 k-points, 2,904-point k-mesh for the non-self-consistent bands, spin-polarised): 8.6 min on 8 vCPUs (Intel Xeon).", "Together these used 76 vCPU-minutes."]}}